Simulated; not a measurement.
{"formula": "C6H8O6", "space_group": "P2_1", "property": "band gap under pressure", "method": {"name": "r²SCAN+rVV10, from cells of slightly less and more volume with the shape and atoms relaxed, at 0 K", "program": "dft", "known_error": "In our tests of r²SCAN on nine mostly stiff crystals without moments, the gap's dE/d ln V was on average 1.0 eV from the measured one and its dE/dP 7 meV per GPa, though a soft crystal's error per GPa can be many times that."}, "notes": ["Its molecules, chains or layers are only weakly bound to one another, so the modulus, and any slope per GPa, is rough.", "The remaining notes are on the crystal's structure and ground state.", "In a crystal of molecules, the gap in r²SCAN+rVV10 was typically 35 to 45% narrower than by G₀W₀ in our tests."], "caution": "Some of these results are doubtful; see the notes after them.", "structure": {"cell": {"a": 6.442, "b": 7.304, "c": 6.661, "beta": 93.46}, "sites": [["C", "2a", 0.0859, 0, 0.2866], ["C", "2a", 0.1731, 0.9435, 0.4955], ["C", "2a", 0.2675, 0.5829, 0.2202], ["C", "2a", 0.3502, 0.816, 0.444], ["C", "2a", 0.3943, 0.7155, 0.1012], ["C", "2a", 0.4143, 0.8844, 0.2384], ["H", "2a", 0.0046, 0.1306, 0.2783], ["H", "2a", 0.0554, 0.8738, 0.5789], ["H", "2a", 0.1097, 0.3941, 0.9194], ["H", "2a", 0.1582, 0.1749, 0.6485], ["H", "2a", 0.2195, 0.8582, 0.9188], ["H", "2a", 0.4327, 0.4478, 0.7572], ["H", "2a", 0.4741, 0.8085, 0.5616], ["H", "2a", 0.4536, 0.1519, 0.9125], ["O", "2a", 0.042, 0.3564, 0.789], ["O", "2a", 0.1777, 0.4455, 0.1599], ["O", "2a", 0.2643, 0.0203, 0.1729], ["O", "2a", 0.2642, 0.0913, 0.6035], ["O", "2a", 0.2673, 0.632, 0.4128], ["O", "2a", 0.3065, 0.7504, 0.9074]], "relaxed_in": "r²SCAN+rVV10", "starting_structure": "a measured one from the Crystallography Open Database"}, "values": {"gap_slope_with_pressure_meV_per_GPa": -22.2, "gap_slope_with_log_volume_eV": 0.49, "least_direct_gap_slope_with_log_volume_eV": 0.34, "hydrostatic_bulk_modulus_GPa": 22.2}, "ground_state": {"method": "r²SCAN+rVV10", "program": "dft", "energy_above_hull_meV_per_atom": 219, "band_gap_eV": 4.84, "magnetic_order": "none"}, "notes_on_the_results": {"notes": ["With 2% less and more volume (steps of 0.02 in ln V), and the shape and atoms relaxed, the pressure changes by +0.48 and −0.41 GPa, which is a bulk modulus of 22.2 GPa. Each 1% of volume changes a by 0.44%, b by 0.29% and c by 0.27%, and the angles too.", "The r²SCAN+rVV10 gap changes by −10 meV when squeezed and by +10 meV when stretched, so dE/d ln V is 0.49 eV and dE/dP is −22.2 meV per GPa.", "The least direct gap changes by −7 meV when squeezed and by +7 meV when stretched, so its dE/d ln V is 0.34 eV and its dE/dP is −15.3 meV per GPa.", "A slope of under 1 eV in the volume is within the method's error, so even its sign is unsure."]}, "run_times": {"this_property": ["r²SCAN+rVV10 relaxation in a fixed cell, 9 runs (40 atoms, 126 k-points): from 28 s (1 step) to 3.1 min (8 steps) on 16 vCPUs (Intel Xeon), summing to 13 min.", "r²SCAN+rVV10 single point with band energies, 3 runs (40 atoms, 36 k-points, bands at 58 k-points): 16 to 28 s each on 16 vCPUs (Intel Xeon), summing to 67 s.", "Together these used 3.7 vCPU-hours."]}}